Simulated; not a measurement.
{"formula": "C4H6N6O6", "space_group": "P-1", "property": "relaxed structure and formation energy", "method": {"name": "r²SCAN+rVV10", "program": "dft", "known_error": "On molecular and organic crystals with hydrogen in our tests, none with a Hubbard U, it put 14 formation energies 0.1 eV per atom below their measured enthalpies, and made volumes 5% too small, on average. Its competing phases and elements may have used any of our builds. Put on one zero, their energies agreed within 0.13 meV per atom in nine of ten, but about one magnetic run in fifty ended in another state."}, "notes": ["The hull is built from a list of measured and predicted phases of these elements, in the same method. Most of those were relaxed by a learned potential and then loosely by DFT, which in a few left the potential's cell as it was.", "The formation energy leaves out zero-point energy, which matters with so much hydrogen, and in our tests those of compounds rich in N–H bonds lay 0.06 to 0.19 eV per atom below their measured enthalpies.", "The cohesive energy is relative to free atoms, and not to free molecules.", "An organic compound can lie far above the hull and still keep, since its bonds change only over high barriers.", "The groups are judged by their atoms' distances, and leave out bonds to metals.", "A label such as C1 counts that element's sites, in the structure's order.", "The formation energy is relative to graphite, H₂ molecules, O₂ molecules and N₂ molecules.", "Our list of phases has no other structure of this formula, so none was compared.", "In a crystal of molecules, the gap in r²SCAN+rVV10 was typically 35 to 45% narrower than by G₀W₀ in our tests."], "structure": {"cell": {"a": 4.903, "b": 9.23, "c": 9.316, "alpha": 99.86, "beta": 99.1, "gamma": 99.57}, "sites": [["C", "2i", 0.0119, 0.0739, 0.4911], ["C", "2i", 0.0184, 0.4264, 0.9962], ["C", "2i", 0.1483, 0.6278, 0.9077], ["C", "2i", 0.1622, 0.8672, 0.4175], ["H", "2i", 0.2561, 0.1974, 0.3627], ["H", "2i", 0.2714, 0.3013, 0.8738], ["H", "2i", 0.2411, 0.0536, 0.8967], ["H", "2i", 0.2504, 0.4523, 0.4013], ["H", "2i", 0.4614, 0.0895, 0.7978], ["H", "2i", 0.4631, 0.4159, 0.2985], ["O", "2i", 0.0609, 0.8616, 0.9344], ["O", "2i", 0.1004, 0.6323, 0.4595], ["O", "2i", 0.3219, 0.3712, 0.3487], ["O", "2i", 0.337, 0.7999, 0.7833], ["O", "2i", 0.3584, 0.1352, 0.8682], ["O", "2i", 0.3958, 0.6926, 0.3178], ["N", "2i", 0.1868, 0.7718, 0.8719], ["N", "2i", 0.1878, 0.0956, 0.3948], ["N", "2i", 0.1948, 0.4002, 0.9005], ["N", "2i", 0.2249, 0.7219, 0.3959], ["N", "2i", 0.2749, 0.5223, 0.8468], ["N", "2i", 0.2802, 0.971, 0.35]], "relaxed_in": "r²SCAN+rVV10", "before_relaxation": {"source": "a measured one from the Crystallography Open Database", "space_group": "P-1", "cell": {"a": 5.057, "b": 9.395, "c": 9.872, "alpha": 100.11, "beta": 97.28, "gamma": 100.1}, "sites": [["C", "2i", 0.0125, 0.0724, 0.4927], ["C", "2i", 0.0181, 0.4284, 0.9965], ["C", "2i", 0.1468, 0.626, 0.9115], ["C", "2i", 0.1581, 0.8707, 0.4195], ["H", "2i", 0.2329, 0.1781, 0.3751], ["H", "2i", 0.2465, 0.3214, 0.8842], ["H", "2i", 0.265, 0.069, 0.882], ["H", "2i", 0.276, 0.44, 0.386], ["H", "2i", 0.452, 0.109, 0.807], ["H", "2i", 0.452, 0.405, 0.309], ["O", "2i", 0.0633, 0.8573, 0.9378], ["O", "2i", 0.0894, 0.6362, 0.4544], ["O", "2i", 0.3246, 0.3675, 0.3444], ["O", "2i", 0.3314, 0.7971, 0.7933], ["O", "2i", 0.3566, 0.1391, 0.8617], ["O", "2i", 0.3764, 0.6948, 0.3192], ["N", "2i", 0.1847, 0.7691, 0.8781], ["N", "2i", 0.1869, 0.0957, 0.4009], ["N", "2i", 0.1935, 0.4034, 0.9055], ["N", "2i", 0.213, 0.7243, 0.395], ["N", "2i", 0.2729, 0.524, 0.8531], ["N", "2i", 0.2777, 0.9717, 0.3558]]}}, "values": {"formation_energy_eV_per_atom": -0.276, "energy_above_hull_meV_per_atom": 493, "cohesive_energy_eV_per_atom": 4.4, "band_gap_eV": 2.29, "gap_is_direct": true, "least_direct_gap_eV": 2.29, "density_g_per_cm3": 1.93, "volume_Å3_per_atom": 9.14, "magnetic_order": "none", "covalent_groups_of_non_metals_per_formula_unit": {"C4H2N6O4": 1, "H2O": 2}, "dimensions_of_bonding": 0, "is_polar": false, "nearest_neighbours_Å": {"H–O": 0.97, "H–N": 1.05, "O–N": 1.22, "C–N": 1.33}, "neighbours": {"C1 and C2": "1 N at 1.36 Å and 2 C at 1.39 to 1.41 Å", "C3 and C4": "2 N at 1.33 to 1.41 Å and 1 C at 1.40 to 1.41 Å", "H1 and H2": "1 N at 1.05 Å, facing 1 O at 1.61 to 1.65 Å (N–H···O 165°)", "H3 and H4": "1 O at 0.97 Å, facing 1 O at 1.95 to 1.96 Å (O–H···O 165 to 167°)", "H5 and H6": "1 O at 0.97 Å, facing 1 N at 2.08 to 2.09 Å (O–H···N 168 to 170°)", "O1, O2, O4 and O6": "1 N at 1.22 to 1.24 Å", "O3 and O5": "2 H at 0.97 Å (107° apart)", "N1 and N4": "2 O at 1.22 to 1.24 Å (124° apart) and 1 C at 1.41 Å", "N2 and N3": "1 H at 1.05 Å, 1 N at 1.33 to 1.34 Å and 1 C at 1.36 Å (N–N–C 111°)", "N5 and N6": "1 C at 1.33 to 1.34 Å and 1 N at 1.33 to 1.34 Å (C–N–N 107°)"}, "lowest_mixture_of_other_formulas": [{"formula": "C3H3O3N3", "space_group": "C2/c", "share_of_atoms": 0.485, "formation_energy_eV_per_atom": -0.711, "structure_is_from": "the Materials Project"}, {"formula": "NH4HCO3", "space_group": "Pccn", "share_of_atoms": 0.303, "formation_energy_eV_per_atom": -0.965, "structure_is_from": "the Materials Project"}, {"formula": "N2", "space_group": "P4_2/mnm", "share_of_atoms": 0.121, "formation_energy_eV_per_atom": -0.047, "structure_is_from": "the Materials Project"}, {"formula": "CO2", "space_group": "Pa-3", "share_of_atoms": 0.091, "formation_energy_eV_per_atom": -1.384, "structure_is_from": "the Materials Project"}], "energy_above_that_mixture_meV_per_atom": 493}, "measured": ["The calculation began from the structure of COD 7226440 (doi:10.1039/C6RA19556C).", "Measured: volume 10.19 Å³/atom (296 K, diffraction)."], "notes_on_the_results": {"notes": ["DFT reaches this structure both by itself and after a learned potential has taken the relaxation's first steps. No distortion of lower symmetry was looked for, except any that an order of spins or orbitals brings, so the crystal may be unstable against one.", "Its volume ends 10% smaller than in the measured structure from which it began. The calculation leaves out thermal and zero-point expansion.", "The strongest bonds, judged by their lengths, form separate C₄H₂O₄N₆ and H₂O groups, and the shortest contact between those is H–O at 1.61 Å. Between atoms other than H it is O–N at 2.64 Å.", "The relaxed crystal is itself among the listed phases, and the Materials Project or the COD lists a sample in its space group.", "No moments survive from a start with parallel spins.", "The band gap is direct, at the zone-boundary point k = (−0.5, 0.5, 0.5). Here k is in the reciprocal axes of the conventional cell."]}, "run_times": {"relaxation_and_ground_state": ["The learned potential PET-MAD, first guess at the structure, which DFT may not use (44 atoms): 37 s on 4 vCPUs (AMD EPYC).", "r²SCAN+rVV10 single point, 2 runs (44 atoms, 24 k-points, spin-polarised): 11 to 14 s each on 16 vCPUs (AMD EPYC).", "r²SCAN+rVV10 relaxation, 5 runs (44 atoms): from 9 s (24 k-points, 2 steps) to 29 s (24 k-points, 14 steps) on 16 vCPUs (AMD EPYC), summing to 93 s.", "r²SCAN+rVV10 single point with band energies, 3 runs (44 atoms, 24 k-points): from 12 s (bands at 45 k-points) to 17 s (bands at 24 k-points) on 16 vCPUs, summing to 44 s.", "Together these used 46 vCPU-minutes."]}}